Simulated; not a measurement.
{"material": "amorphous Ge₂₅As₂₄Te₅₁", "nominal_atomic_percent": {"As": 24.0, "Ge": 25.0, "Te": 51.0}, "how_its_cells_were_made": "A learned potential (a NEP) cooled 6 melts of about 100 atoms (starting temperature 1200 K) at 0.7 K/ps, under 0.3 GPa, and another, PET-MAD, annealed them. VASP, in r²SCAN+rVV10 without spin, then relaxed each glass's atoms and volume at 0 K. The melts were cooled under a load, which was chosen to bring six trial glasses near their measured densities. So fast a quench leaves more disorder than a real glass has, and the composition may really crystallise or unmix.", "cell": "Number 1 of 6. One cell's values scatter about the glass's.", "atoms_in_the_cell": {"As": 24, "Ge": 25, "Te": 51}, "structure": {"method": "A learned potential's quench, last relaxed in r²SCAN+rVV10 by our DFT code.", "cubic_cell_side_angstrom": 14.664, "positions_angstrom": {"As": [[6.09, 1.9, 11.4], [12.38, 0.06, 14.49], [12.12, 13.81, 10.8], [7.66, 0.8, 12.98], [10.87, 12.5, 4.25], [8.03, 6.95, 6.0], [11.05, 3.55, 6.15], [13.02, 4.99, 5.99], [9.56, 6.41, 0.95], [13.34, 11.06, 13.7], [2.57, 3.0, 11.42], [6.35, 2.01, 5.17], [14.33, 14.42, 2.47], [2.83, 8.14, 8.03], [1.16, 14.05, 0.46], [10.31, 8.77, 1.33], [7.2, 4.03, 10.68], [3.39, 2.27, 0.67], [6.04, 14.1, 14.28], [10.81, 11.05, 13.58], [9.76, 7.12, 7.82], [4.19, 4.55, 1.29], [14.12, 13.42, 13.4], [7.98, 3.47, 8.37]], "Ge": [[13.48, 8.4, 0.86], [2.02, 1.56, 8.27], [4.37, 9.1, 6.3], [6.87, 7.82, 12.69], [11.03, 12.85, 0.57], [9.06, 6.75, 13.18], [8.21, 2.66, 3.67], [4.52, 6.13, 10.98], [12.04, 7.14, 6.75], [5.56, 1.23, 1.27], [10.23, 12.37, 11.51], [0.3, 5.03, 13.74], [10.12, 12.45, 7.84], [10.12, 1.2, 2.98], [13.78, 2.08, 1.48], [0.89, 12.45, 10.83], [1.12, 7.13, 3.92], [1.83, 5.37, 0.98], [3.9, 11.45, 13.67], [12.41, 8.38, 4.66], [10.07, 4.69, 8.1], [2.57, 2.3, 2.99], [7.88, 9.35, 1.14], [3.39, 12.24, 7.88], [0.75, 9.37, 7.42]], "Te": [[10.91, 0.17, 8.68], [13.65, 10.56, 11.15], [8.94, 13.8, 1.83], [12.68, 11.72, 2.31], [7.39, 3.15, 1.23], [14.57, 2.47, 13.67], [12.07, 11.44, 6.38], [10.61, 8.2, 11.75], [3.98, 7.46, 4.28], [1.44, 5.38, 11.44], [6.4, 5.18, 7.17], [9.66, 10.6, 9.65], [11.32, 3.0, 1.47], [0.5, 3.99, 2.95], [12.92, 6.65, 13.49], [1.75, 0.13, 4.23], [7.86, 13.46, 11.28], [3.91, 14.02, 12.77], [5.13, 3.94, 12.89], [5.7, 0.0, 3.61], [11.65, 4.0, 10.06], [0.24, 1.84, 6.33], [3.55, 3.61, 8.99], [2.11, 11.75, 1.13], [10.02, 9.18, 3.93], [13.97, 3.97, 8.24], [11.15, 1.0, 12.39], [6.79, 10.93, 2.93], [12.88, 6.58, 2.84], [4.38, 7.41, 13.33], [0.22, 9.62, 4.8], [6.87, 9.31, 6.87], [6.78, 7.56, 10.16], [2.56, 10.35, 11.35], [9.3, 4.23, 12.26], [9.54, 4.82, 4.4], [1.57, 7.97, 1.12], [0.77, 12.04, 8.09], [11.72, 0.26, 4.78], [4.23, 4.02, 4.02], [7.05, 6.92, 1.65], [2.05, 6.15, 6.58], [4.74, 10.75, 9.6], [8.25, 12.82, 6.02], [3.79, 11.48, 5.42], [4.51, 9.49, 2.32], [8.03, 0.82, 6.95], [13.47, 8.15, 8.68], [7.36, 10.3, 13.44], [0.55, 1.36, 10.38], [4.1, 0.08, 8.01]]}}, "density": {"method": "The volume that VASP's r²SCAN+rVV10 gave after the learned potential's quench.", "known_error": "It was about 4% under the measured density in 32 chalcogenide glasses and films.", "g_per_cm3": 5.33}, "thermal_conductivity": {"method": "Calculated by the harmonic theory of Allen and Feldman, in r²SCAN+rVV10 without spin, by our plane-wave PAW DFT code. That relaxed the cell's atoms again at its volume, to 0.003 eV/Å, and found its force constants by perturbation theory, at 300 eV and Γ. They were interpolated to 4×4×4 wavevectors, with the long-ranged forces of the Born charges. A mode's diffusivity sums its couplings to the others by the heat flux, and we gave that sum's delta function a Gaussian's standard deviation of 0.32 meV, which is four spacings of the lower half of the modes. The modes have Bose–Einstein statistics, and the structure is frozen at every temperature. Anharmonicity, the long free paths of sound waves, any electrons' heat and a film's interfaces are left out.", "known_error": "It usually reads low, and it failed its check on changes. For about 35 chalcogenide glasses and films at room temperature, it gave a median of about 0.75 of the measured value, and 0.6 to 1.15 for eight in ten. Most bulk selenides read about 0.7, as did Ge₂Sb₂Te₅, the best-measured film, while one laboratory's films and two Te-rich glasses mostly read high. It followed the changes among bulk Ge–Ga–Se glasses, but among like tellurides it did worse than assuming none. Other temperatures are unchecked, and many such glasses soften or crystallise below 600 K.", "at_300_k_w_per_m_k": 0.136, "along_x_y_and_z_at_300_k_w_per_m_k": [0.142, 0.125, 0.142], "by_temperature_w_per_m_k": {"100 K": 0.126, "150 K": 0.132, "200 K": 0.134, "250 K": 0.135, "300 K": 0.136, "400 K": 0.137, "500 K": 0.137, "600 K": 0.137}}, "dielectric_response": {"method": "Perturbation theory in r²SCAN+rVV10 by our DFT code, on one shifted k-point, with the ions' part from the harmonic modes at Γ. One soft mode can dominate that part in a cell.", "known_error": "These weren't checked against measurements, and defect levels in a quenched cell's gap can inflate them. In 99 chalcogenide cells the electronic constant was a median 6% above that of a method in VASP, and the static one 9%. In this cell, the program warned that the k-points may be too few for this response.", "electronic_dielectric_constant": 16.8, "static_dielectric_constant": 35.6, "mean_born_charges_e": {"As": 0.63, "Ge": 1.97, "Te": -1.26}}, "run_times": ["r²SCAN+rVV10 relaxation, perturbation theory with a field and Allen–Feldman sums in our DFT code (100 atoms): 1,063 s on 16 vCPUs (AMD EPYC)."]}